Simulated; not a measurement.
{"series": "On CaF₂(111), a compound of Al hands one CH₃ to one Ca atom, and leaves with one of the surface's halogen atoms", "what_changes": "the ligands that stay", "about": "These values are gathered from the members' own records, and the series may have further members that aren't given here. A pair of members is compared in the methods that have both. The methods disagree on it if two put it in opposite orders, each by more than any stated margin, and it's otherwise too close to tell if one is within that margin. Signs are counted likewise. A percentage is null where the mean size is within the margin. Agreement between methods doesn't show that they're right.", "quantities": [{"quantity": "the largest rise on the whole way from the reactants to the products, any desorption included, in eV", "methods_and_checks": ["A model of a step in thermal atomic layer etching. Materials and reagents are varied systematically, so this pair needn't be a known or workable etch. A star marks what is bound to the surface. Each gas is the one written molecule, though some would condense or form dimers, as those of Al and Ga do strongly. Plane-wave PAW DFT on slabs in the DFT code, with no zero-point terms. A learned potential proposed the structures, r²SCAN+rVV10 converged them, and any other method is a single point on those. This sort missed our check against the temperatures at which chlorosilanes begin to exchange Cl for F on fluoride powders, which tests only an order. Over 14 cases, the path's highest point over the free reagent in r²SCAN+rVV10 put 16 of 22 like pairs (73%) in the measured order, where the mark was 75% and chance gives 50%. No other reagent or sort of surface was tested. Si(CH₃)₄, which doesn't react, lay above SiCl₄ on 5 of the 5 fluorides that have both values, where the mark was 5 of 6. No single step's measured barrier was found. RPBE has no dispersion term, so can put a state that dispersion binds, as it does a large adsorbed molecule, far too high. The methods' agreement is therefore also counted without it. A search with twice the effort and another seed led DFT to a highest saddle or a product over 0.1 eV lower in 8 of 28 repeated cases (by up to 1.19 eV), and to another sort of outcome in 3. On bare oxides alone, it found a lower one in 4 of 7. "], "members": [{"member": "Al(CH₃)₃", "note": "F* + Al(CH₃)₃ → CH₃* + AlF(CH₃)₂. Al goes to a bridging F that isn't bonded to that Ca atom. Once the gas had left, the ligand moved to another atom. The path was followed only to where the leaving halogen is still bonded to the surface, so a saddle may follow, and the rise may be larger. No saddle was found on its path. Its own record lists a doubt. It counts from the gas bound at another site.", "r²SCAN+rVV10": 2.67, "HSE06-D3(BJ)": 2.7, "rev-vdW-DF2": 2.32, "RPBE": 1.45, "ωB97M-V": 2.55}, {"member": "AlCl(CH₃)₂", "note": "F* + AlCl(CH₃)₂ → CH₃* + AlFCl(CH₃). Al goes to a bridging F of the same Ca atom. The path was followed only to where the leaving halogen is still bonded to the surface, so a saddle may follow, and the rise may be larger. No saddle was found on its path. Its own record lists a doubt. It counts from the gas bound at another site.", "r²SCAN+rVV10": 3.03, "HSE06-D3(BJ)": 3.1, "rev-vdW-DF2": 2.71, "RPBE": 1.92, "ωB97M-V": 2.93}], "agreement": {"margin": 0.03, "all methods but RPBE": {"on_each_member's_sign": {"agree": 2, "disagree": 0}, "on_each_pair's_order": {"agree": 1, "disagree": 0}}, "all methods": {"on_each_member's_sign": {"agree": 2, "disagree": 0}, "on_each_pair's_order": {"agree": 1, "disagree": 0}}, "HSE06-D3(BJ) against r²SCAN+rVV10": {"on_each_member's_sign": {"agree": 2, "disagree": 0}, "on_each_pair's_order": {"agree": 1, "disagree": 0}, "mean_difference": 0.05, "mean_absolute_difference_as_percent_of_the_mean_size": 1.8, "mean_absolute_difference_in_changes_between_members_as_percent_of_their_mean_size": 11.1}, "rev-vdW-DF2 against r²SCAN+rVV10": {"on_each_member's_sign": {"agree": 2, "disagree": 0}, "on_each_pair's_order": {"agree": 1, "disagree": 0}, "mean_difference": -0.335, "mean_absolute_difference_as_percent_of_the_mean_size": 11.8, "mean_absolute_difference_in_changes_between_members_as_percent_of_their_mean_size": 8.3}, "ωB97M-V against r²SCAN+rVV10": {"on_each_member's_sign": {"agree": 2, "disagree": 0}, "on_each_pair's_order": {"agree": 1, "disagree": 0}, "mean_difference": -0.11, "mean_absolute_difference_as_percent_of_the_mean_size": 3.9, "mean_absolute_difference_in_changes_between_members_as_percent_of_their_mean_size": 5.6}, "RPBE against r²SCAN+rVV10": {"on_each_member's_sign": {"agree": 2, "disagree": 0}, "on_each_pair's_order": {"agree": 1, "disagree": 0}, "mean_difference": -1.17, "mean_absolute_difference_as_percent_of_the_mean_size": 40.9, "mean_absolute_difference_in_changes_between_members_as_percent_of_their_mean_size": 30.6}}}, {"quantity": "the adsorption energy, in eV", "methods_and_checks": ["A model of a step in thermal atomic layer etching. Materials and reagents are varied systematically, so this pair needn't be a known or workable etch. A star marks what is bound to the surface. Each gas is the one written molecule, though some would condense or form dimers, as those of Al and Ga do strongly. Plane-wave PAW DFT on slabs in the DFT code, with no zero-point terms. A learned potential proposed the structures, r²SCAN+rVV10 converged them, and any other method is a single point on those. This sort missed our check against the temperatures at which chlorosilanes begin to exchange Cl for F on fluoride powders, which tests only an order. Over 14 cases, the path's highest point over the free reagent in r²SCAN+rVV10 put 16 of 22 like pairs (73%) in the measured order, where the mark was 75% and chance gives 50%. No other reagent or sort of surface was tested. Si(CH₃)₄, which doesn't react, lay above SiCl₄ on 5 of the 5 fluorides that have both values, where the mark was 5 of 6. No single step's measured barrier was found. RPBE has no dispersion term, so can put a state that dispersion binds, as it does a large adsorbed molecule, far too high. The methods' agreement is therefore also counted without it. A search with twice the effort and another seed led DFT to a highest saddle or a product over 0.1 eV lower in 8 of 28 repeated cases (by up to 1.19 eV), and to another sort of outcome in 3. On bare oxides alone, it found a lower one in 4 of 7. "], "members": [{"member": "Al(CH₃)₃", "note": "F* + Al(CH₃)₃ → CH₃* + AlF(CH₃)₂. The gas is bound as an adduct, by its Al to the surface's F. Once the gas had left, the ligand moved to another atom. Its own record lists a doubt.", "r²SCAN+rVV10": -1.6, "HSE06-D3(BJ)": -1.66, "rev-vdW-DF2": -1.26, "RPBE": -0.29, "ωB97M-V": -1.5}, {"member": "AlCl(CH₃)₂", "note": "F* + AlCl(CH₃)₂ → CH₃* + AlFCl(CH₃). The gas is bound as an adduct, by its Al to the surface's F. Its own record lists a doubt.", "r²SCAN+rVV10": -1.84, "HSE06-D3(BJ)": -1.92, "rev-vdW-DF2": -1.5, "RPBE": -0.61, "ωB97M-V": -1.74}], "agreement": {"margin": 0.03, "all methods but RPBE": {"on_each_member's_sign": {"agree": 2, "disagree": 0}, "on_each_pair's_order": {"agree": 1, "disagree": 0}}, "all methods": {"on_each_member's_sign": {"agree": 2, "disagree": 0}, "on_each_pair's_order": {"agree": 1, "disagree": 0}}, "HSE06-D3(BJ) against r²SCAN+rVV10": {"on_each_member's_sign": {"agree": 2, "disagree": 0}, "on_each_pair's_order": {"agree": 1, "disagree": 0}, "mean_difference": -0.07, "mean_absolute_difference_as_percent_of_the_mean_size": 4.1, "mean_absolute_difference_in_changes_between_members_as_percent_of_their_mean_size": 8.3}, "rev-vdW-DF2 against r²SCAN+rVV10": {"on_each_member's_sign": {"agree": 2, "disagree": 0}, "on_each_pair's_order": {"agree": 1, "disagree": 0}, "mean_difference": 0.34, "mean_absolute_difference_as_percent_of_the_mean_size": 19.8, "mean_absolute_difference_in_changes_between_members_as_percent_of_their_mean_size": 0.0}, "ωB97M-V against r²SCAN+rVV10": {"on_each_member's_sign": {"agree": 2, "disagree": 0}, "on_each_pair's_order": {"agree": 1, "disagree": 0}, "mean_difference": 0.1, "mean_absolute_difference_as_percent_of_the_mean_size": 5.8, "mean_absolute_difference_in_changes_between_members_as_percent_of_their_mean_size": 0.0}, "RPBE against r²SCAN+rVV10": {"on_each_member's_sign": {"agree": 2, "disagree": 0}, "on_each_pair's_order": {"agree": 1, "disagree": 0}, "mean_difference": 1.27, "mean_absolute_difference_as_percent_of_the_mean_size": 73.8, "mean_absolute_difference_in_changes_between_members_as_percent_of_their_mean_size": 33.3}}}, {"quantity": "the reaction energy, in eV", "methods_and_checks": ["A model of a step in thermal atomic layer etching. Materials and reagents are varied systematically, so this pair needn't be a known or workable etch. A star marks what is bound to the surface. Each gas is the one written molecule, though some would condense or form dimers, as those of Al and Ga do strongly. Plane-wave PAW DFT on slabs in the DFT code, with no zero-point terms. A learned potential proposed the structures, r²SCAN+rVV10 converged them, and any other method is a single point on those. This sort missed our check against the temperatures at which chlorosilanes begin to exchange Cl for F on fluoride powders, which tests only an order. Over 14 cases, the path's highest point over the free reagent in r²SCAN+rVV10 put 16 of 22 like pairs (73%) in the measured order, where the mark was 75% and chance gives 50%. No other reagent or sort of surface was tested. Si(CH₃)₄, which doesn't react, lay above SiCl₄ on 5 of the 5 fluorides that have both values, where the mark was 5 of 6. No single step's measured barrier was found. RPBE has no dispersion term, so can put a state that dispersion binds, as it does a large adsorbed molecule, far too high. The methods' agreement is therefore also counted without it. A search with twice the effort and another seed led DFT to a highest saddle or a product over 0.1 eV lower in 8 of 28 repeated cases (by up to 1.19 eV), and to another sort of outcome in 3. On bare oxides alone, it found a lower one in 4 of 7. "], "members": [{"member": "Al(CH₃)₃", "note": "F* + Al(CH₃)₃ → CH₃* + AlF(CH₃)₂. Once the gas had left, the ligand moved to another atom. Its own record lists a doubt.", "r²SCAN+rVV10": 1.08, "HSE06-D3(BJ)": 1.04, "rev-vdW-DF2": 1.07, "RPBE": 1.16, "ωB97M-V": 1.06}, {"member": "AlCl(CH₃)₂", "note": "F* + AlCl(CH₃)₂ → CH₃* + AlFCl(CH₃). Its own record lists a doubt.", "r²SCAN+rVV10": 1.2, "HSE06-D3(BJ)": 1.18, "rev-vdW-DF2": 1.21, "RPBE": 1.32, "ωB97M-V": 1.19}], "agreement": {"margin": 0.03, "all methods but RPBE": {"on_each_member's_sign": {"agree": 2, "disagree": 0}, "on_each_pair's_order": {"agree": 1, "disagree": 0}}, "all methods": {"on_each_member's_sign": {"agree": 2, "disagree": 0}, "on_each_pair's_order": {"agree": 1, "disagree": 0}}, "HSE06-D3(BJ) against r²SCAN+rVV10": {"on_each_member's_sign": {"agree": 2, "disagree": 0}, "on_each_pair's_order": {"agree": 1, "disagree": 0}, "mean_difference": -0.03, "mean_absolute_difference_as_percent_of_the_mean_size": 2.6, "mean_absolute_difference_in_changes_between_members_as_percent_of_their_mean_size": 16.7}, "rev-vdW-DF2 against r²SCAN+rVV10": {"on_each_member's_sign": {"agree": 2, "disagree": 0}, "on_each_pair's_order": {"agree": 1, "disagree": 0}, "mean_difference": 0.0, "mean_absolute_difference_as_percent_of_the_mean_size": 0.9, "mean_absolute_difference_in_changes_between_members_as_percent_of_their_mean_size": 16.7}, "ωB97M-V against r²SCAN+rVV10": {"on_each_member's_sign": {"agree": 2, "disagree": 0}, "on_each_pair's_order": {"agree": 1, "disagree": 0}, "mean_difference": -0.015, "mean_absolute_difference_as_percent_of_the_mean_size": 1.3, "mean_absolute_difference_in_changes_between_members_as_percent_of_their_mean_size": 8.3}, "RPBE against r²SCAN+rVV10": {"on_each_member's_sign": {"agree": 2, "disagree": 0}, "on_each_pair's_order": {"agree": 1, "disagree": 0}, "mean_difference": 0.1, "mean_absolute_difference_as_percent_of_the_mean_size": 8.8, "mean_absolute_difference_in_changes_between_members_as_percent_of_their_mean_size": 33.3}}}]}